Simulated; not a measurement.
{"formula": "SrCaAg", "space_group": "C2/m", "property": "optical response and colour of a metal", "method": {"name": "r²SCAN", "program": "dft", "known_error": "In our tests on 21 metals, its reflectance near 633 nm missed the measured one by 4 percentage points in the median, but by 19 to 28 in copper, TiN and AuAl₂, and in an earlier test by 38 in VN."}, "notes": ["The spectrum is that of independent particles, without local fields or spin–orbit coupling. The free electrons' damping isn't calculated, but taken as 0.1 eV. The transitions between bands are smeared by 0.1 eV, and their lifetimes, which would smooth peaks and dips, are left out.", "A reflectance is a flat surface's at normal incidence, and the colour is that of its mirror reflection in daylight. They and ε are means over polarisations. The film is free-standing and has that mean ε, and the sunlight is AM1.5G. The sphere is far smaller than the wavelength, and a value for a range is a mean over photon energy.", "r²SCAN puts the filled d bands of Ag too high, so any transitions from them begin too low, in a true metal by some tenths of an eV.", "The lowest plasmon is taken as the first energy at which ε₁ rises through zero with an ε₂ under 2, or under 5 if that zero is sharp. The strongest peak of energy loss can lie far higher."], "caution": "The crystal's structure or ground state is in some doubt; see the notes after the results.", "values": {"unscreened_plasma_energy_of_free_electrons_eV": 4.11, "least_unscreened_plasma_energy_over_polarisations_eV": 3.97, "polarisation_of_plasmon_and_onset": "none, as they are those of the mean ε", "lowest_plasmon_eV": 7.6, "interband_onset_eV": null, "reflectance_percent": {"450 nm": 46, "550 nm": 72, "633 nm": 77, "650 nm": 77}, "permittivity_at_633_nm": {"ε1": -9.8, "ε2": 5.4}, "interband_ε2": {"0.5 eV": 43, "0.75 eV": 21, "1 eV": 17, "1.25 eV": 17, "1.5 eV": 16, "2 eV": 4.8, "3 eV": 2.9, "5 eV": 3.1}, "plasmonic_quality_−ε1/ε2_at_633_nm": 1.8, "colour_CIELAB": {"L*": 87, "a*": -1, "b*": 20, "C*": 20}, "sunlight_absorbed_by_an_opaque_piece_percent": 31, "daylight_through_a_10_nm_film_percent": 61, "width_of_hyperbolic_range_eV": 0.0, "absorption_of_a_small_sphere_in_water_um2_per_um3": {"400 to 700 nm": 59, "700 to 1350 nm": 6.0}, "mean_interband_ε2_from_800_to_2500_nm": 20}, "structure": {"cell": {"a": 14.475, "b": 3.84, "c": 7.65, "beta": 105.6}, "sites": [["Sr", "4i", 0.1329, 0, 0.0695], ["Ca", "4i", 0.1343, 0, 0.5654], ["Ag", "4i", 0.4982, 0, 0.2765]], "relaxed_in": "r²SCAN", "starting_structure": "a calculated one from the Alexandria database"}, "ground_state": {"method": "r²SCAN", "program": "dft", "energy_above_hull_meV_per_atom": 49, "magnetic_order": "none"}, "notes_on_the_results": {"notes": ["The free electrons' plasma energy is 4.11 eV (4.2 at 16° from a, 4.2 at 31° from c and 4.0 along b). The mean ε₁ first rises through zero at 4.11 eV, but with an ε₂ of 2.4 that is too damped to count as a plasmon. With such a loss a zero counts only if its width is under a fifth of its energy, and this one's width is more than that energy. The lowest zero that is sharp, or has little loss, is the plasmon at 7.60 eV.", "Up to 8 eV, the mean ε₂ of the transitions between bands has a local peak of 3.1 at 5.1 eV. It is already over 1 at 0.3 eV, the lowest energy that is looked at, so no onset is given. A clear window, in which it stays under 1 just above the plasmon, is looked for only where the plasmon lies under 5 eV.", "At 633 nm, depending on the polarisation, the reflectance runs from 75 to 79%, a contrast of 4 points.", "Between 0.5 and 5 eV, a small sphere of it in water absorbs with its most prominent peak at 3.12 eV, where its cross-section for each volume is 101 μm² per μm³ and ε is −2.7 + 2.4i for the polarisation that absorbs most. The sphere's plasmon needs ε₁ near −3.5 and a small ε₂.", "From 5.82 eV to 6.57 eV, ε₁ is negative for one polarisation and positive for another, and that is the widest of several such stretches. But to count as hyperbolic it has to be larger in size than ε₂ in both, and no such range is 0.05 eV wide. Within that stretch it comes nearest at 6.24 eV, where ε is −0.27 + 2.6i nearly perpendicular to the bc plane and 0.21 + 2.2i at 3° from c.", "The remaining notes are on the crystal's structure and ground state.", "Another structure of this formula, one built by analogy with a form of SrAgHg, in space group Pnma, lies 39 meV per atom below the crystal."]}, "run_times": {"this_property": ["r²SCAN single point with independent-particle optics (6 atoms, 288 k-points, 116 bands, k·p interpolation between the k-points): 2.2 min on 4 vCPUs (Intel Xeon)."]}}